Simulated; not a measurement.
{"formula": "W7MoSe16", "space_group": "P-6m2", "property": "effective masses", "method": {"name": "r²SCAN+rVV10 without spin–orbit coupling or phonons, as the bare bands' conductivity masses, averaged over each edge's carriers at 300 K", "program": "The DFT code and BoltzTraP2 26.3.1", "known_error": "In our tests against HSE06 with spin–orbit coupling, r²SCAN's mean masses were 8% off for the electrons of 12 semiconductors and 13% off for the holes of nine, which were mostly too light."}, "notes": ["A carrier's mass is the harmonic mean over directions.", "The distance to the next band is the least at one k-point, among the states within 0.1 eV of the edge.", "Spin–orbit coupling on its heavy atoms can change the masses markedly.", "The calculated cell is nearly 4 copies of a smaller one. That folds the bands, so the next band can be the same one, brought from another wavevector."], "caution": "The crystal's structure or ground state is in some doubt; see the notes after the results.", "values": {"electron_mass_mₑ": 0.7, "electron_masses_by_direction_mₑ": {"in the ab plane": 0.84, "along c": 0.53}, "electron_density_of_states_mass_mₑ": 1.7, "effective_density_of_conduction_states_at_300_K_per_cm3": 5.5e+19, "distance_to_the_next_conduction_band_eV": 0.03, "hole_mass_mₑ": 0.86, "hole_masses_by_direction_mₑ": {"in the ab plane": 0.8, "along c": 1.0}, "hole_density_of_states_mass_mₑ": 0.86, "effective_density_of_valence_states_at_300_K_per_cm3": 2e+19, "distance_to_the_next_valence_band_eV": 0.4}, "structure": {"cell": {"a": 6.602, "c": 13.143}, "sites": [["W", "1a", 0, 0, 0], ["W", "3j", 0.5, 0.5, 0], ["W", "3k", 0.8327, 0.1673, 0.5], ["Mo", "1d", "1/3", "2/3", 0.5], ["Se", "2g", 0, 0, 0.3737], ["Se", "2h", "1/3", "2/3", 0.1267], ["Se", "6n", 0.5001, 0.4999, 0.3734], ["Se", "6n", 0.8333, 0.1667, 0.1267]], "relaxed_in": "r²SCAN+rVV10", "starting_structure": "an ordered model of a disordered alloy, made by putting other elements into a structure from the Materials Project or the Crystallography Open Database and relaxing it with the learned potential PET-OMat"}, "ground_state": {"method": "r²SCAN+rVV10", "program": "dft", "energy_above_hull_meV_per_atom": 0, "magnetic_order": "none"}, "notes_on_the_results": {"notes": ["The remaining notes are on the crystal's structure and ground state.", "At its size, the gap in r²SCAN+rVV10 is typically 20 to 40% too narrow, by our tests, and can be under half the real one."]}, "run_times": {"this_property": ["r²SCAN+rVV10 single point with band energies, 5 runs (24 atoms, 32 k-points): from 20 s (bands at 24 k-points) to 2.1 min (bands at 320 k-points) on 16 vCPUs (AMD EPYC), summing to 6.2 min.", "r²SCAN+rVV10 single point with band energies (24 atoms, 32 k-points, bands at 1 k-point): 23 s on 4 vCPUs (AMD EPYC).", "BoltzTraP2, band interpolation and Boltzmann transport (24 atoms, 10 bands, 175 irreducible k-points): 4 s on 4 vCPUs (Intel Xeon).", "Together these used 1.7 vCPU-hours."]}}